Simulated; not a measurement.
{"formula": "TlInPaBr6", "space_group": "P-31c", "property": "relaxed structure and formation energy", "method": {"name": "r²SCAN+rVV10", "program": "dft", "known_error": "On compounds of Pa to Cm in our tests, with or without rVV10, it missed over 50 measured formation enthalpies by 0.07 to 0.08 eV per atom and 147 volumes by 2.2% on average. Its competing phases and elements may have used any of our builds. Put on one zero, their energies agreed within 0.13 meV per atom in nine of ten, but about one magnetic run in fifty ended in another state."}, "notes": ["A learned potential took the relaxation's first steps, and DFT finished it. No distortion of lower symmetry was looked for, except any that an order of spins or orbitals brings, so the crystal may be unstable against one.", "The values with spin–orbit coupling rest on a further run, with no atom moved and the spins started along c. All the others leave it out. With Pa to Cm we haven't tested the coupling's effect on the formation energy against measurement, and it can differ much between functionals and between programs.", "The hull is built from a list of measured and predicted phases of these elements, in the same method. Most of those were relaxed by a learned potential and then loosely by DFT, which in a few left the potential's cell as it was.", "In our tests the cohesive energies of Th to Cm missed by up to 1 eV per atom.", "Without spin–orbit coupling, which lowers free atoms of Tl, Pb, Bi and Po, the cohesive energy is too high.", "Our list of phases has no other structure of this formula, so none was compared.", "Few compounds of Pa have been made, so a missing competing phase is likelier than usual.", "A partly filled 5f shell has several states in r²SCAN, and a calculation can end in one that is up to 0.1 eV per atom above the lowest, with another gap and another ranking of the magnetic orders.", "The moments on protactinium are the spins alone, without the orbital moment, which opposes the spin and is usually as large or larger. The real moments on protactinium, and their order, may be quite different, or they may vanish.", "Protactinium has no stable isotope, so this crystal is radioactive.", "With spin–orbit coupling a gap in r²SCAN+rVV10 is usually too narrow, so it needn't be nearer the real one than the gap without.", "r²SCAN+rVV10 can choose the wrong magnetic order, or give one to a crystal that really has none."], "caution": "Some of these results are doubtful; see the notes after them.", "structure": {"cell": {"a": 8.001, "c": 12.547}, "sites": [["Tl", "2b", 0, 0, 0], ["In", "2c", "1/3", "2/3", 0.25], ["Pa", "2d", "2/3", "1/3", 0.25], ["Br", "12i", 0.0412, 0.3804, 0.6236]], "relaxed_in": "r²SCAN+rVV10", "before_relaxation": {"source": "a calculated one from the Alexandria database", "space_group": "P-31c", "cell": {"a": 8.078, "c": 13.419}, "sites": [["Tl", "2b", 0, 0, 0], ["In", "2c", "1/3", "2/3", 0.25], ["Pa", "2d", "2/3", "1/3", 0.25], ["Br", "12i", 0.0446, 0.3822, 0.6302]]}}, "values": {"formation_energy_eV_per_atom": -1.299, "energy_above_hull_meV_per_atom": 44, "cohesive_energy_eV_per_atom": 3.6, "band_gap_eV": 1.22, "gap_is_direct": true, "least_direct_gap_eV": 1.22, "density_g_per_cm3": 4.92, "volume_Å3_per_atom": 38.64, "magnetic_order": "ferromagnetic", "kind_of_order_is_decided_in_this_method": false, "net_moment_μB_per_formula_unit": 1.0, "formation_energy_with_spin_orbit_eV_per_atom": -1.274, "band_gap_with_spin_orbit_eV": 0.94, "dimensions_of_bonding": 3, "is_polar": false, "nearest_neighbours_Å": {"Pa–Br": 2.81, "In–Br": 3.24, "Tl–Br": 3.28}, "neighbours": {"Tl": "6 Br at 3.28 Å [TlBr₆ octahedron, angles 81 to 99°]", "In": "6 Br at 3.24 Å [InBr₆ octahedron, angles 74 to 98°]", "Pa": "6 Br at 2.81 Å [PaBr₆ octahedron]", "Br": "1 Pa at 2.81 Å, 1 In at 3.24 Å and 1 Tl at 3.28 Å"}, "lowest_mixture_of_other_formulas": [{"formula": "In2PaBr6", "space_group": "P2_1/c", "share_of_atoms": 0.5, "formation_energy_eV_per_atom": -1.282, "structure_is_from": "Alexandria"}, {"formula": "Tl2PaBr6", "space_group": "P2_1/c", "share_of_atoms": 0.5, "formation_energy_eV_per_atom": -1.403, "structure_is_from": "Alexandria"}], "energy_above_that_mixture_meV_per_atom": 44}, "notes_on_the_results": {"notes": ["Through its 6 Br, Tl shares corners with 6 In and 6 Pa. Through its 6 Br, In shares edges with 3 Pa, and corners with 6 Tl. Through its 6 Br, Pa shares edges with 3 In, and corners with 6 Tl.", "The formation energy is relative to hcp Tl, fcc In, tetragonal Pa and solid Br₂.", "The magnetic order is undecided, since the lowest states are too close to rank with confidence. The spins lie 7.8 Å or more apart and hardly couple, so they would be paramagnetic at all but the lowest temperatures.", "The band gap is direct, at M. Both edges of the gap belong to the majority spin. The valence bands are as high at Γ, to within 0.01 eV. r²SCAN puts the filled 5f levels of protactinium too high and the empty ones too low, so the real gap may be much wider than r²SCAN's, as it was by 1.5 to 2 eV in our tests of three dioxides."]}, "run_times": {"relaxation_and_ground_state": ["The learned potential PET-MAD, first guess at the structure, which DFT may not use (18 atoms): 11 s on 4 vCPUs (AMD EPYC).", "r²SCAN+rVV10 single point, 4 runs (18 atoms, 18 k-points): from 22 s (light settings) to 66 s (spin-polarised) on 4 vCPUs (Intel Xeon), summing to 2.8 min.", "r²SCAN+rVV10 single point, 4 runs (spin-polarised, light settings): from 12 s to 34 s (both of those: 36 atoms, 16 k-points) on 16 vCPUs, summing to 86 s.", "r²SCAN+rVV10 relaxation, 3 runs (18 atoms, spin-polarised): from 27 s (75 k-points, 2 steps) to 59 s (18 k-points, 6 steps) on 16 vCPUs (Intel Xeon), summing to 1.9 min.", "r²SCAN+rVV10 single point with band energies, 3 runs (18 atoms, spin-polarised): from 10 s (12 k-points, bands at 10 k-points) to 39 s (75 k-points, bands at 33 k-points) on 16 vCPUs, summing to 61 s.", "r²SCAN+rVV10+SOC single point with band energies, 2 runs (18 atoms, 12 k-points): 24 s (with a search for the band edges over many further k-points) and 35 s (bands at 10 k-points) on 16 vCPUs.", "Together these used 97 vCPU-minutes."]}}